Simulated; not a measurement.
{"formula": "CaAg2SiF8", "space_group": "P2/m", "property": "lattice thermal conductivity", "of": {"temperature_K": 300}, "method": {"name": "harmonic phonons by finite displacements in r²SCAN", "program": "Our DFT code for the forces and phonopy 4.13 for the interpolation, with our own scripts for the force constants and sums", "known_error": "In our tests of r²SCAN, 11 of 136 crystals with a measured structure had an imaginary mode, and in 7 crystals whose lowest mode was at 20i to 73i cm⁻¹, VASP's lay within 9 cm⁻¹ of it."}, "notes": ["Wavevectors q are in the reciprocal axes of the conventional cell.", "The remaining notes are on the crystal's structure and ground state.", "r²SCAN puts Cu's and Ag's filled d levels too high, so such a compound's gap is typically 1 to 2 eV too narrow, and can close."], "values": {"conductivity_W_per_m_K": null}, "structure": {"cell": {"a": 4.565, "b": 6.586, "c": 5.648, "beta": 93.02}, "sites": [["Ag", "2i", 0, 0.2735, 0], ["Ca", "1g", 0.5, 0, 0.5], ["Si", "1h", 0.5, 0.5, 0.5], ["F", "2m", 0.1132, 0, 0.2552], ["F", "2n", 0.194, 0.5, 0.3241], ["F", "4o", 0.3628, 0.3127, 0.6719]], "relaxed_in": "r²SCAN", "starting_structure": "a calculated one from the Alexandria database"}, "ground_state": {"method": "r²SCAN", "program": "our DFT code", "energy_above_hull_meV_per_atom": 81, "magnetic_order": "none"}, "notes_on_the_results": {"notes": ["No conductivity was calculated, since the Boltzmann equation needs every phonon to be real.", "There are imaginary modes at 8 of the 8 wavevectors that were calculated. The lowest calculated mode is 95i cm⁻¹ at q = (1/2, 1/2, 0). It has 52% of its kinetic energy on F and 47% on Ca, and moves the atoms mostly along a. So the crystal would distort at 0 K, unless zero-point motion prevents it. Heat can make such a structure stable, which harmonic phonons can't show."]}, "run_times": {"this_property": ["Our DFT code, r²SCAN single point, 27 runs (12 atoms, 96 k-points): 15 to 19 s each on 4 vCPUs (AMD EPYC), summing to 7.8 min.", "Our DFT code, r²SCAN single point, 77 runs (24 atoms, 48 k-points): 8 to 13 s each on 16 vCPUs (AMD EPYC), summing to 14 min.", "Our DFT code, r²SCAN DFPT permittivity and Born charges with their ground state (12 atoms, 80 k-points, further k-points of its own for the field's response): 19 s on 16 vCPUs (AMD EPYC).", "phonopy, phonon spectrum and thermal properties from given force constants (12 atoms): 3 s on 4 vCPUs (AMD EPYC).", "phonopy, phonon density of states from given force constants (12 atoms): 2 s on 4 vCPUs (AMD EPYC).", "Together these used 4.4 vCPU-hours."]}}